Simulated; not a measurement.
{"formula": "PbV2O6", "space_group": "C2/m", "property": "infrared spectrum", "method": {"name": "r²SCAN+rVV10, from the harmonic vibrations at Γ and the Born charges, with the response to a field in r²SCAN", "program": "dft", "known_error": "In our tests of r²SCAN on 200 measured infrared and Raman lines of 41 crystals, half of the frequencies were within 1.6% and nine in ten within 7%, soft ones worst, but no intensity was compared with a measurement."}, "notes": ["By symmetry, the optical modes are 18Ag + 9Bg, seen in Raman spectra alone; and 8Au + 16Bu, seen in infrared spectra alone.", "Only a few kinds of bond are examined in naming a mode's motion, so it may also stretch others.", "The lines are at their harmonic, transverse frequencies. Stability away from Γ wasn't calculated. Intensities are areas, averaged over directions and for a mole of the formula as it's written. A relative one has the largest as 100, and is null where symmetry forbids the line. Brackets give the direction of the field that is absorbed. Only the main shares of the kinetic energy are given.", "The values leave out spin–orbit coupling.", "The remaining notes are on the crystal's structure and ground state.", "In our tests on thirteen oxides of pentavalent V, the gap in r²SCAN was from 13% narrower than the measured one to 30% wider, and more often wider."], "caution": "Some of these results are doubtful; see the notes after them.", "structure": {"cell": {"a": 15.473, "b": 3.656, "c": 9.349, "beta": 111.14}, "sites": [["Pb", "4i", 0.1243, 0, 0.2201], ["V", "4i", 0.1645, 0, 0.6324], ["V", "4i", 0.395, 0, 0.1535], ["O", "4i", 0.0934, 0, 0.4549], ["O", "4i", 0.11, 0, 0.7928], ["O", "4i", 0.2735, 0, 0.6345], ["O", "4i", 0.3332, 0, 0.3057], ["O", "4i", 0.3325, 0, 0.9711], ["O", "4i", 0.4934, 0, 0.83]], "relaxed_in": "r²SCAN+rVV10", "starting_structure": "a calculated one from the Materials Project"}, "values": {"infrared_active_lines": 24, "strongest_line_cm-1": 796, "its_intensity_km_per_mol": 2651, "total_intensity_km_per_mol": 11211, "highest_polar_longitudinal_frequency_cm-1": 1021, "lines": [{"frequency_cm-1": 36, "symmetry": "Ag", "relative_intensity": null, "raman_active": true, "kinetic_energy": "Pb 63%, V 20%, O 17%"}, {"frequency_cm-1": 42, "symmetry": "Bg", "relative_intensity": null, "raman_active": true, "kinetic_energy": "Pb 94%"}, {"frequency_cm-1": 51, "symmetry": "Ag", "relative_intensity": null, "raman_active": true, "kinetic_energy": "Pb 72%, O 15%"}, {"frequency_cm-1": 68, "symmetry": "Au (∥ b)", "relative_intensity": 4, "raman_active": false, "kinetic_energy": "Pb 49%, V 29%, O 23%"}, {"frequency_cm-1": 88, "symmetry": "Bg", "relative_intensity": null, "raman_active": true, "kinetic_energy": "V 61%, O 34%"}, {"frequency_cm-1": 91, "symmetry": "Bu (⊥ b)", "relative_intensity": 3, "raman_active": false, "kinetic_energy": "O 49%, V 25%, Pb 25%"}, {"frequency_cm-1": 94, "symmetry": "Ag", "relative_intensity": null, "raman_active": true, "kinetic_energy": "O 39%, Pb 37%, V 24%"}, {"frequency_cm-1": 100, "symmetry": "Bu (⊥ b)", "relative_intensity": 5, "raman_active": false, "kinetic_energy": "O 41%, Pb 37%, V 23%"}, {"frequency_cm-1": 111, "symmetry": "Bu (⊥ b)", "relative_intensity": 6, "raman_active": false, "kinetic_energy": "O 55%, Pb 29%, V 16%"}, {"frequency_cm-1": 112, "symmetry": "Ag", "relative_intensity": null, "raman_active": true, "kinetic_energy": "O 47%, V 41%"}, {"frequency_cm-1": 130, "symmetry": "Ag", "relative_intensity": null, "raman_active": true, "kinetic_energy": "O 55%, V 41%"}, {"frequency_cm-1": 145, "symmetry": "Bu (⊥ b)", "relative_intensity": 0, "raman_active": false, "kinetic_energy": "O 72%, V 25%"}, {"frequency_cm-1": 149, "symmetry": "Ag", "relative_intensity": null, "raman_active": true, "kinetic_energy": "O 93%"}, {"frequency_cm-1": 161, "symmetry": "Au (∥ b)", "relative_intensity": 0, "raman_active": false, "kinetic_energy": "V 72%, O 28%"}, {"frequency_cm-1": 162, "symmetry": "Bg", "relative_intensity": null, "raman_active": true, "kinetic_energy": "V 73%, O 27%"}, {"frequency_cm-1": 204, "symmetry": "Bu (⊥ b)", "relative_intensity": 3, "raman_active": false, "kinetic_energy": "O 95%"}, {"frequency_cm-1": 226, "symmetry": "Ag", "relative_intensity": null, "raman_active": true, "kinetic_energy": "O 88%"}, {"frequency_cm-1": 233, "symmetry": "Bg", "relative_intensity": null, "raman_active": true, "kinetic_energy": "O 98%"}, {"frequency_cm-1": 244, "symmetry": "Bu (⊥ b)", "relative_intensity": 1, "raman_active": false, "kinetic_energy": "O 68%, V 32%"}, {"frequency_cm-1": 245, "symmetry": "Au (∥ b)", "relative_intensity": 4, "raman_active": false, "kinetic_energy": "O 75%, V 25%"}, {"frequency_cm-1": 249, "symmetry": "Au (∥ b)", "relative_intensity": 57, "raman_active": false, "kinetic_energy": "O 63%, V 37%"}, {"frequency_cm-1": 252, "symmetry": "Ag", "relative_intensity": null, "raman_active": true, "kinetic_energy": "O 58%, V 41%"}, {"frequency_cm-1": 253, "symmetry": "Bg", "relative_intensity": null, "raman_active": true, "kinetic_energy": "O 78%, V 22%"}, {"frequency_cm-1": 260, "symmetry": "Au (∥ b)", "relative_intensity": 16, "raman_active": false, "kinetic_energy": "O 99%"}, {"frequency_cm-1": 275, "symmetry": "Bg", "relative_intensity": null, "raman_active": true, "kinetic_energy": "O 73%, V 27%"}, {"frequency_cm-1": 298, "symmetry": "Bu (⊥ b)", "relative_intensity": 0, "raman_active": false, "kinetic_energy": "O 70%, V 30%"}, {"frequency_cm-1": 304, "symmetry": "Ag", "relative_intensity": null, "raman_active": true, "kinetic_energy": "O 78%, V 22%"}, {"frequency_cm-1": 319, "symmetry": "Au (∥ b)", "relative_intensity": 0, "raman_active": false, "kinetic_energy": "O 99%"}, {"frequency_cm-1": 328, "symmetry": "Bg", "relative_intensity": null, "raman_active": true, "kinetic_energy": "O 99%"}, {"frequency_cm-1": 348, "symmetry": "Bu (⊥ b)", "relative_intensity": 5, "raman_active": false, "kinetic_energy": "O 93%"}, {"frequency_cm-1": 354, "symmetry": "Ag", "relative_intensity": null, "raman_active": true, "kinetic_energy": "O 96%"}, {"frequency_cm-1": 377, "symmetry": "Ag", "relative_intensity": null, "raman_active": true, "kinetic_energy": "O 90%"}, {"frequency_cm-1": 380, "symmetry": "Bu (⊥ b)", "relative_intensity": 0, "raman_active": false, "kinetic_energy": "O 83%, V 16%"}, {"frequency_cm-1": 422, "symmetry": "Bu (⊥ b)", "relative_intensity": 0, "raman_active": false, "kinetic_energy": "O 57%, V 42%"}, {"frequency_cm-1": 433, "symmetry": "Ag", "relative_intensity": null, "raman_active": true, "kinetic_energy": "O 60%, V 40%"}, {"frequency_cm-1": 478, "symmetry": "Au (∥ b)", "relative_intensity": 96, "raman_active": false, "kinetic_energy": "O 91%", "motion": "stretches V–O"}, {"frequency_cm-1": 479, "symmetry": "Bg", "relative_intensity": null, "raman_active": true, "kinetic_energy": "O 91%", "motion": "stretches V–O"}, {"frequency_cm-1": 558, "symmetry": "Bu (⊥ b)", "relative_intensity": 0, "raman_active": false, "kinetic_energy": "O 99%"}, {"frequency_cm-1": 558, "symmetry": "Ag", "relative_intensity": null, "raman_active": true, "kinetic_energy": "O 99%"}, {"frequency_cm-1": 586, "symmetry": "Bu (⊥ b)", "relative_intensity": 47, "raman_active": false, "kinetic_energy": "O 67%, V 32%"}, {"frequency_cm-1": 602, "symmetry": "Ag", "relative_intensity": null, "raman_active": true, "kinetic_energy": "O 69%, V 30%"}, {"frequency_cm-1": 711, "symmetry": "Au (∥ b)", "relative_intensity": 0, "raman_active": false, "kinetic_energy": "O 98%", "motion": "stretches V–O"}, {"frequency_cm-1": 711, "symmetry": "Bg", "relative_intensity": null, "raman_active": true, "kinetic_energy": "O 98%", "motion": "stretches V–O"}, {"frequency_cm-1": 796, "symmetry": "Bu (⊥ b)", "relative_intensity": 100, "raman_active": false, "kinetic_energy": "O 75%, V 25%", "motion": "stretches V–O"}, {"frequency_cm-1": 808, "symmetry": "Ag", "relative_intensity": null, "raman_active": true, "kinetic_energy": "O 75%, V 24%", "motion": "stretches V–O"}, {"frequency_cm-1": 854, "symmetry": "Ag", "relative_intensity": null, "raman_active": true, "kinetic_energy": "O 69%, V 31%", "motion": "stretches V–O"}, {"frequency_cm-1": 898, "symmetry": "Bu (⊥ b)", "relative_intensity": 6, "raman_active": false, "kinetic_energy": "O 76%, V 24%", "motion": "stretches V–O"}, {"frequency_cm-1": 917, "symmetry": "Bu (⊥ b)", "relative_intensity": 67, "raman_active": false, "kinetic_energy": "O 77%, V 23%", "motion": "stretches V–O"}, {"frequency_cm-1": 939, "symmetry": "Ag", "relative_intensity": null, "raman_active": true, "kinetic_energy": "O 73%, V 27%", "motion": "stretches V–O"}, {"frequency_cm-1": 966, "symmetry": "Ag", "relative_intensity": null, "raman_active": true, "kinetic_energy": "O 78%, V 22%", "motion": "stretches V–O"}, {"frequency_cm-1": 1009, "symmetry": "Bu (⊥ b)", "relative_intensity": 0, "raman_active": false, "kinetic_energy": "O 74%, V 26%", "motion": "stretches V–O"}]}, "ground_state": {"method": "r²SCAN+rVV10", "program": "dft", "energy_above_hull_meV_per_atom": 12, "magnetic_order": "none"}, "notes_on_the_results": {"notes": ["The second strongest line, at 478 cm⁻¹, is 96% as strong as the strongest, so a small error could make them change places.", "The Born charges, as means over directions and each element's atoms, are 3.69 for Pb, 4.82 for V and −2.22 for O. A line's dipole needn't follow from the mean Born charges, since their principal values run from 3.89 to 5.86 for V and from −4.83 to −0.50 for O.", "The remaining notes are on the crystal's structure and ground state.", "The crystal lies 12 meV per atom above another structure of this formula, one built by analogy with a form of PbNb₂O₆, in space group R-3."]}, "run_times": {"this_property": ["r²SCAN+rVV10 finite-difference Γ-point phonons with their ground state (18 atoms, 60 k-points): 2.5 min on 16 vCPUs (AMD EPYC).", "r²SCAN DFPT permittivity and Born charges with their ground state (18 atoms, 60 k-points, further k-points of its own for the field's response): 15 s on 16 vCPUs (AMD EPYC).", "Together these used 44 vCPU-minutes."]}}